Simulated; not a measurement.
{"material": "amorphous Ti₃₈Si₃₄Ge₂₈ oxide", "family": "optical oxide films and glasses", "design": {"base": "Si", "second": "Ge", "second_percent": 28, "third": "Ti", "third_percent": 38, "fourth": null, "fourth_percent": 0}, "nominal_atomic_percent": {"Ge": 9.33, "O": 66.67, "Si": 11.33, "Ti": 12.67}, "method": "One cell of this glass, which learned potentials quenched from the melt and DFT then relaxed. One cell's values scatter about the glass's. Springs kept the hot anions from pairing. So fast a quench leaves more disorder than a real glass has, and the composition may really crystallise or unmix. VASP then calculated the cells in r²SCAN+rVV10 at one k-point, without spin. A cell counts as relaxed if no force is over 0.15 eV/Å. A learned potential proposes how the ions follow a strain or a field, and directions in which it slides are pinned. That can leave one cell's modulus a fifth too high. The moduli are Voigt's averages, an upper bound. Neighbours are counted within 1.32 times the cation's usual distance to its three nearest anions, and their means are over the cations. The mean bond length averages each kind of bond's median. The formation energy is from the elements' crystals and molecules, whose runs had their own cutoff and k-meshes, with no correction. The electrons' responses are plain r²SCAN's. The spectrum is of independent electrons on a finer mesh, with the empty bands raised by HSE06's shift. Tauc's line is fitted where α is 30,000 to 200,000 per cm, and no gap is given where it ends well below the cells' lowest transitions. The index is at 633 nm, from ε∞ in a finite field, with that spectrum's dispersion.", "check_against_measurements": {"summary": "Against measurements on dense films and bulk glasses of oxides and oxynitrides, this method's mean error, and its root-mean-square error in a change, were: density 1% low and 5% (45 cases); Young's modulus 18% low and 21% (29 cases); index 1% high and 3% (34 cases); dielectric constant κ 3% low and 37% (76 cases); Tauc gap 13% low and 23% (31 cases, and 1 with no value). Over amorphous materials of all sorts, they were 1% high and 2% for 50 bond lengths, and 1% high and 13% for 53 coordination numbers. No formation energy or thermal conductivity was compared.", "properties": {"density": {"bar": "met", "least_change_taken_as_resolved": "12%"}, "Young's modulus": {"bar": "missed, with an error in a change of 21% (23% among films), against a bar of 11% and 64% for predicting no change", "least_change_taken_as_resolved": "26%"}, "refractive index": {"bar": "missed, with an error in a change of 4.1% among films, against a bar of 3.5% and 19% for predicting no change", "least_change_taken_as_resolved": "7%"}, "dielectric constant κ": {"bar": "missed, with an error in a change of 37% (45% among films), against a bar of 15% and 90% for predicting no change", "least_change_taken_as_resolved": "57%"}, "Tauc gap": {"bar": "missed, with an error in a change of 23%, against a bar of 9% and 39% for predicting no change", "least_change_taken_as_resolved": "26%"}, "mean bond length": {"bar": "missed, with an error in a change of 2.7% among films, against a bar of 2% and 22% for predicting no change", "least_change_taken_as_resolved": "4%"}, "mean coordination number": {"bar": "missed, with an error in a change of 13% (15% among films), against a bar of 10% and 69% for predicting no change", "least_change_taken_as_resolved": "17%"}}}, "atoms_in_the_cell": {"Ge": 9, "O": 64, "Si": 11, "Ti": 12}, "density_g_per_cm3": 3.061, "youngs_modulus_gpa": 56.642, "mean_coordination": 4.25, "mean_bond_length_angstrom": 1.738, "formation_energy_ev_per_atom": -2.728, "static_dielectric_constant": 7.238, "refractive_index": 1.76, "tauc_gap_ev": 4.796, "bulk_modulus_gpa": 40.981, "shear_modulus_gpa": 22.306, "electronic_dielectric_constant": 3.004, "hse06_gap_between_levels_at_gamma_ev": 4.91, "failures": [], "structure_from_the_learned_potential": {"cubic_cell_side_angstrom": 11.159, "positions_angstrom": {"Ge": [[3.912, 5.868, 1.765], [7.81, 7.405, 2.338], [0.174, 6.45, 3.812], [7.548, 8.734, 5.902], [5.001, 2.772, 8.874], [1.745, 1.941, 2.328], [6.034, 2.225, 0.69], [8.516, 2.451, 4.851], [10.72, 7.727, 9.382]], "O": [[0.208, 0.404, 7.929], [9.117, 9.239, 5.306], [2.955, 9.637, 4.658], [0.177, 1.42, 1.81], [8.417, 10.591, 9.796], [4.597, 0.997, 4.312], [1.475, 3.004, 6.996], [4.659, 2.868, 6.998], [9.588, 1.797, 10.44], [7.279, 4.476, 6.245], [4.714, 10.018, 2.641], [5.543, 5.299, 1.703], [3.861, 7.51, 9.209], [4.533, 10.849, 6.745], [5.414, 5.945, 7.878], [8.549, 5.513, 8.602], [9.869, 5.243, 6.318], [0.574, 9.118, 9.174], [6.176, 9.127, 4.88], [2.577, 10.574, 8.477], [5.081, 1.249, 1.745], [3.945, 7.517, 2.347], [4.878, 3.039, 10.794], [6.462, 8.26, 1.695], [1.279, 3.164, 10.356], [11.114, 6.314, 8.438], [3.498, 3.757, 8.962], [9.816, 2.24, 5.984], [10.693, 10.266, 3.623], [8.963, 8.682, 2.679], [6.98, 1.885, 5.488], [0.077, 6.012, 2.131], [10.77, 7.311, 11.076], [8.428, 4.026, 4.026], [8.651, 6.335, 1.235], [2.944, 5.116, 2.961], [5.066, 9.86, 9.088], [6.596, 3.449, 8.815], [4.403, 8.894, 0.238], [8.958, 0.023, 1.097], [1.003, 9.456, 6.586], [8.888, 1.367, 3.532], [3.115, 5.448, 0.26], [10.24, 4.665, 0.094], [10.439, 3.744, 8.471], [7.276, 6.245, 3.558], [4.204, 7.997, 6.643], [0.444, 8.213, 4.056], [2.785, 2.833, 1.281], [7.636, 7.023, 6.206], [5.646, 3.636, 3.913], [4.507, 1.128, 9.045], [9.131, 8.149, 8.848], [7.23, 9.575, 7.374], [3.332, 3.89, 5.234], [1.418, 3.014, 3.665], [6.978, 1.199, 10.838], [9.689, 6.874, 4.282], [1.048, 0.642, 5.327], [2.645, 0.477, 2.659], [6.475, 8.005, 9.924], [7.181, 3.199, 1.56], [2.858, 5.796, 7.318], [1.128, 5.378, 4.75]], "Si": [[4.053, 6.802, 7.75], [4.142, 10.92, 8.313], [4.907, 8.687, 1.758], [9.938, 8.741, 3.99], [10.007, 5.22, 7.929], [4.275, 0.405, 2.831], [4.93, 8.494, 9.931], [10.218, 6.094, 0.84], [1.066, 10.18, 8.058], [2.242, 4.327, 4.134], [8.507, 0.66, 10.824]], "Ti": [[8.398, 5.624, 5.277], [6.756, 4.465, 2.805], [2.944, 3.719, 10.87], [4.51, 9.435, 5.613], [7.684, 9.134, 9.059], [6.951, 4.998, 7.914], [10.655, 3.252, 10.204], [0.267, 1.683, 6.606], [1.235, 10.036, 4.894], [9.971, 0.44, 2.504], [2.977, 3.974, 7.097], [5.287, 2.437, 5.226]]}}, "structure_relaxed_by_dft": {"cubic_cell_side_angstrom": 11.158, "positions_angstrom": {"Ge": [[3.911, 5.866, 1.768], [7.812, 7.401, 2.346], [0.177, 6.442, 3.824], [7.545, 8.738, 5.899], [5.0, 2.782, 8.873], [1.743, 1.938, 2.326], [6.036, 2.222, 0.694], [8.508, 2.445, 4.859], [10.723, 7.727, 9.378]], "O": [[0.21, 0.432, 7.937], [9.122, 9.234, 5.317], [2.951, 9.655, 4.652], [0.166, 1.423, 1.812], [8.43, 10.584, 9.785], [4.588, 1.002, 4.312], [1.481, 3.017, 6.989], [4.658, 2.878, 7.0], [9.591, 1.79, 10.429], [7.301, 4.466, 6.271], [4.711, 10.012, 2.652], [5.544, 5.292, 1.701], [3.866, 7.505, 9.199], [4.537, 10.855, 6.738], [5.403, 5.932, 7.832], [8.567, 5.514, 8.602], [9.882, 5.255, 6.308], [0.557, 9.139, 9.185], [6.18, 9.127, 4.863], [2.571, 10.572, 8.457], [5.086, 1.239, 1.743], [3.955, 7.509, 2.369], [4.881, 3.042, 10.794], [6.467, 8.259, 1.699], [1.285, 3.144, 10.346], [11.135, 6.313, 8.438], [3.497, 3.772, 8.96], [9.808, 2.253, 5.999], [10.696, 10.264, 3.64], [8.966, 8.682, 2.686], [6.966, 1.886, 5.495], [0.066, 6.005, 2.138], [10.745, 7.312, 11.074], [8.42, 4.023, 4.031], [8.644, 6.314, 1.249], [2.936, 5.114, 2.958], [5.05, 9.864, 9.097], [6.606, 3.445, 8.817], [4.411, 8.875, 0.244], [8.946, 0.021, 1.101], [0.975, 9.462, 6.585], [8.893, 1.358, 3.542], [3.108, 5.448, 0.259], [10.249, 4.663, 0.076], [10.459, 3.745, 8.46], [7.276, 6.242, 3.574], [4.209, 8.015, 6.637], [0.454, 8.206, 4.062], [2.794, 2.836, 1.287], [7.625, 7.023, 6.209], [5.644, 3.648, 3.925], [4.489, 1.139, 9.039], [9.138, 8.141, 8.806], [7.215, 9.583, 7.371], [3.349, 3.882, 5.23], [1.42, 3.005, 3.672], [6.982, 1.203, 10.829], [9.687, 6.877, 4.285], [1.047, 0.655, 5.334], [2.641, 0.469, 2.653], [6.478, 7.993, 9.904], [7.187, 3.187, 1.577], [2.847, 5.809, 7.298], [1.135, 5.368, 4.761]], "Si": [[4.05, 6.809, 7.732], [4.136, 10.923, 8.309], [4.909, 8.682, 1.769], [9.945, 8.732, 3.999], [10.024, 5.223, 7.92], [4.271, 0.401, 2.831], [4.932, 8.489, 9.93], [10.212, 6.084, 0.842], [1.052, 10.191, 8.057], [2.246, 4.32, 4.137], [8.51, 0.653, 10.819]], "Ti": [[8.388, 5.626, 5.284], [6.759, 4.462, 2.811], [2.94, 3.719, 10.869], [4.511, 9.446, 5.598], [7.692, 9.125, 9.047], [6.957, 5.001, 7.934], [10.661, 3.245, 10.19], [0.271, 1.697, 6.604], [1.231, 10.043, 4.896], [9.968, 0.429, 2.506], [2.981, 3.986, 7.091], [5.272, 2.44, 5.229]]}}, "run_times": ["melt and quench on the learned potential PET-MAD-S 1.6 (with VASP's single points, to correct its pressure), 6 runs (96 to 99 atoms): 3,830 to 7,556 s each on 4 vCPUs (AMD EPYC, Intel Xeon).", "r²SCAN+rVV10 relaxation in VASP, 6 runs (96 to 99 atoms): 534 to 2,745 s each on 16 vCPUs (AMD EPYC, Intel Xeon).", "r²SCAN response to a field in VASP, 4 runs (96 to 99 atoms): 1,153 to 2,829 s each on 16 vCPUs (AMD EPYC, Intel Xeon).", "r²SCAN+rVV10 force constants in VASP, 4 runs (96 to 99 atoms): 999 to 1,407 s each on 16 vCPUs (AMD EPYC).", "r²SCAN+rVV10 elastic constants in VASP, 6 runs (96 to 99 atoms): 1,995 to 2,561 s each on 16 vCPUs (AMD EPYC, Intel Xeon).", "HSE06 levels in VASP, 4 runs (96 to 99 atoms): 240 to 453 s each on 16 vCPUs (AMD EPYC, Intel Xeon).", "r²SCAN optical spectrum in VASP, 4 runs (96 to 99 atoms): 808 to 1,225 s each on 16 vCPUs (AMD EPYC).", "r²SCAN response to a field in VASP (again, by damped steps, as the Born charges had missed their sum rule), 2 runs (96 atoms): 2,911 to 3,856 s each on 16 vCPUs (AMD EPYC, Intel Xeon)."]}